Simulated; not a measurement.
{"formula": "SrPtSb", "space_group": "P6_3/mmc", "property": "orbital make-up of the electronic states", "method": {"name": "r²SCAN+rVV10, with Löwdin's projections of the states", "program": "our DFT code", "known_error": "In our tests on 61 crystals, our DFT code and VASP agreed within 0.05 eV on a centre and 1 point on a share nine times in ten, but another choice of orbitals often changes a share by 10 to 60% of itself, and typically moves a centre by 0.1 eV, or by 0.3 for an early metal's d and 0.7 for a metal's p."}, "notes": ["Our DFT code projects the states on free atoms' orbitals, made orthogonal by Löwdin's method, and our own script averages over energy, so counts and shares are approximate.", "A shell's centre is the mean energy of the middle 80% of its filled states, over all its element's atoms, and its marks are the means around their 10% and 90% points. Its count includes its share of the bonds, so a formally empty shell has one too.", "Energies are from the Fermi level, and states are counted down to −12 eV, or −17 for Sb 5s and Sb 5p. A shell may have gaps between its marks, so its centre is a mean and needn't be a level. Weight in a distant band can pull a mark far out, and the centre too.", "Densities of states are of both spins, and are converged to about 5%, except beside narrow peaks and in dips. Those at the Fermi level are averaged over about 0.1 eV, so beside a steep edge they take in its tail.", "The rest of the states lies in shells that aren't named, such as most elements' outer s, or in no orbital, as between the atoms. Most metals' empty p shells aren't projected on, so their neighbours' counts and shares take in part of that weight.", "The empty d shell of Sr is projected on for the shares, and not for the counts.", "The d shell of Sr is wide enough to take in part of the neighbours' states, so its weight at the Fermi level can be too high.", "These states are calculated without spin–orbit coupling, which would split Pt 5d and Sb 5p."], "structure": {"cell": {"a": 4.506, "c": 18.171}, "sites": [["Sr", "2a", 0, 0, 0], ["Sr", "2b", 0, 0, 0.25], ["Pt", "4f", "1/3", "2/3", 0.1234], ["Sb", "4f", "1/3", "2/3", 0.6265]], "relaxed_in": "r²SCAN+rVV10", "starting_structure": "a calculated one from the Alexandria database"}, "values": {"filled_shells": {"Pt 5d": {"electrons_per_atom": 9.3, "centre_eV": -2.93, "lower_mark_eV": -4.5, "upper_mark_eV": -1.4}, "Sb 5s": {"electrons_per_atom": 1.7, "centre_eV": -9.62, "lower_mark_eV": -10.3, "upper_mark_eV": -4.7}, "Sb 5p": {"electrons_per_atom": 4.0, "centre_eV": -2.83, "lower_mark_eV": -5.1, "upper_mark_eV": -0.4}}, "states_at_the_fermi_level_per_eV_per_atom": 0.53, "mean_states_per_eV_per_atom_in_ranges_from_the_fermi_level": {"−1.5 to 0 eV": 0.65, "−0.3 to 0 eV": 0.56, "0 to 0.3 eV": 0.47, "0 to 1.5 eV": 0.32}, "shares_at_the_fermi_level_percent": {"Sb 5p": 44, "Pt 5d": 28, "Sr 4d": 19, "Sb 5s": 2, "the rest": 7}, "states_at_the_fermi_level_per_eV_per_atom_of_its_element": {"Sr 4d": 0.31, "Pt 5d": 0.45, "Sb 5s": 0.025, "Sb 5p": 0.7}}, "ground_state": {"method": "r²SCAN+rVV10", "program": "our DFT code", "energy_above_hull_meV_per_atom": 10, "magnetic_order": "none"}, "notes_on_the_results": {"notes": ["Within 1.5 eV of the Fermi level the density of states, per eV and atom and averaged over about 0.1 eV, is highest (0.85) at −0.55 eV. Within 1.5 eV of the Fermi level it is lowest (0.15) at +0.70 eV.", "The remaining notes are on the crystal's structure and ground state.", "The crystal lies 10 meV per atom above another structure of this formula, one from Alexandria in space group I4_1md."]}, "run_times": {"this_property": ["Our DFT code, r²SCAN+rVV10 single point with density of states, 2 runs (12 atoms, 243 k-points, 1,156-point k-mesh for the density of states): 37 to 59 s each on 16 vCPUs (Intel Xeon).", "Of these, the runs added for the analysis of the shells (methods run: r²SCAN+rVV10) used 16 vCPU-minutes.", "Of these, the runs added for the analysis of the Fermi level (methods run: r²SCAN+rVV10) used 9.9 vCPU-minutes.", "A calculation may also rest on runs that weren't added for it."]}}